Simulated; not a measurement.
{"formula": "La6SnS4", "space_group": "Cmcm", "property": "band gap", "method": {"name": "HSE06, without phonons or spin–orbit coupling", "program": "dft", "known_error": "In our tests HSE06 left no gap in two magnets that are measured to have one of about 1 eV or more."}, "notes": ["The calculation keeps the crystal's symmetry, so it could miss a gap that needs orbitals or charges to order, or atoms to pair.", "The remaining notes are on the crystal's structure and ground state.", "r²SCAN+rVV10 can give a metal moments that are too large, or that the real one lacks, and can choose the wrong order."], "caution": "The crystal's structure or ground state is in some doubt; see the notes after the results.", "structure": {"cell": {"a": 4.286, "b": 13.64, "c": 21.199}, "sites": [["La", "4a", 0, 0, 0], ["La", "4c", 0, 0.1658, 0.25], ["La", "8f", 0, 0.2691, 0.5836], ["La", "8f", 0, 0.4598, 0.1587], ["Sn", "4c", 0, 0.8408, 0.25], ["S", "8f", 0, 0.0965, 0.1225], ["S", "8f", 0, 0.363, 0.0391]], "relaxed_in": "r²SCAN+rVV10", "starting_structure": "a calculated one from the Alexandria database"}, "values": {"band_gap_eV": 0.0, "sizes_of_the_largest_moments_within_atomic_spheres_μB": {"La": 0.12}}, "ground_state": {"method": "r²SCAN+rVV10", "program": "dft", "energy_above_hull_meV_per_atom": 33, "band_gap_eV": 0.0, "band_gap_with_spin_orbit_eV": 0.0, "magnetic_order": "ferromagnetic", "kind_of_order_is_decided_in_this_method": false}, "notes_on_the_results": {"notes": ["Neither spin has a gap at the Fermi level in HSE06.", "The remaining notes are on the crystal's structure and ground state.", "The magnetic order is undecided, since a rougher run with opposed spins, which are slight within the atomic spheres, ended near or below parallel spins and wasn't followed up."]}, "run_times": {"this_property": ["HSE06 single point with band energies (22 atoms, 20 k-points, bands at 14 k-points, spin-polarised): 2.2 min on 32 vCPUs (AMD EPYC)."]}}